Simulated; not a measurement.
{"formula": "C15H16N4O", "space_group": "P-1", "property": "spin–orbit splittings at the band edges", "method": {"name": "r²SCAN with spin–orbit coupling", "program": "dft", "known_error": "In our tests on 11 semiconductors with no atom heavier than tellurium, r²SCAN's split-off energies were typically 5% under the measured ones (in Carrier and Wei, arXiv:cond-mat/0403409), while its gaps are usually too narrow, and its spin splittings have had only one test against measurement (Sakano et al., arXiv:1205.3005)."}, "notes": ["The bands, and so the gap, were made self-consistent with spin–orbit coupling, with no atom moved.", "The crystal has an inversion, which with time reversal keeps every level twofold, so no band's spins are split.", "Coordinates of k are in the reciprocal axes of the conventional cell.", "The remaining notes are on the crystal's structure and ground state.", "In a crystal of molecules, the gap in r²SCAN+rVV10 was typically 35 to 45% narrower than by G₀W₀ in our tests."], "values": {"r²SCAN_gap_without_the_coupling_eV": 3.31, "r²SCAN_gap_with_the_coupling_eV": 3.31, "valence_top_at": "zone-boundary point k = (0, 0.5, −0.5)", "conduction_bottom_at": "zone-boundary point k = (0, 0.5, −0.5)", "valence_spin_splitting_meV": 0, "valence_spin_splitting_coefficient_α_eV_Å": 0, "conduction_spin_splitting_meV": 0, "conduction_spin_splitting_coefficient_α_eV_Å": 0}, "structure": {"cell": {"a": 6.221, "b": 8.366, "c": 13.401, "alpha": 102.95, "beta": 94.24, "gamma": 107.06}, "sites": [["C", "2i", 0.0517, 0.1567, 0.4121], ["C", "2i", 0.0801, 0.875, 0.3353], ["C", "2i", 0.1231, 0.1642, 0.7309], ["C", "2i", 0.1509, 0.8825, 0.6538], ["C", "2i", 0.1584, 0.6059, 0.1355], ["C", "2i", 0.1664, 0.0367, 0.407], ["C", "2i", 0.198, 0.746, 0.3343], ["C", "2i", 0.2189, 0.6303, 0.2424], ["C", "2i", 0.238, 0.0434, 0.7249], ["C", "2i", 0.2873, 0.1216, 0.1633], ["C", "2i", 0.3263, 0.506, 0.2488], ["C", "2i", 0.3254, 0.1978, 0.9946], ["C", "2i", 0.3424, 0.6767, 0.8643], ["C", "2i", 0.3986, 0.2632, 0.1113], ["C", "2i", 0.4262, 0.5006, 0.3479], ["H", "2i", 0.0709, 0.6719, 0.0949], ["H", "2i", 0.1173, 0.2807, 0.4691], ["H", "2i", 0.1027, 0.091, 0.1517], ["H", "2i", 0.1409, 0.1547, 0.9741], ["H", "2i", 0.1943, 0.2908, 0.785], ["H", "2i", 0.2423, 0.7896, 0.6485], ["H", "2i", 0.2699, 0.5817, 0.9067], ["H", "2i", 0.2807, 0.7868, 0.8891], ["H", "2i", 0.3231, 0.065, 0.4586], ["H", "2i", 0.2845, 0.6218, 0.7815], ["H", "2i", 0.3483, 0.1596, 0.246], ["H", "2i", 0.3275, 0.0047, 0.1284], ["H", "2i", 0.3977, 0.076, 0.7751], ["H", "2i", 0.3848, 0.0873, 0.9677], ["H", "2i", 0.3999, 0.2961, 0.9548], ["H", "2i", 0.4401, 0.6178, 0.5018], ["O", "2i", 0.4654, 0.5948, 0.6323], ["N", "2i", 0.2179, 0.4763, 0.0817], ["N", "2i", 0.2843, 0.739, 0.4246], ["N", "2i", 0.3195, 0.415, 0.1499], ["N", "2i", 0.3912, 0.6218, 0.4273]], "relaxed_in": "r²SCAN+rVV10", "starting_structure": "a measured one from the Crystallography Open Database"}, "ground_state": {"method": "r²SCAN+rVV10", "program": "dft", "energy_above_hull_meV_per_atom": 197, "magnetic_order": "none"}, "notes_on_the_results": {"notes": ["Without the coupling, neither edge is a threefold level that lies clear of the other bands, so no split-off energy is given.", "The remaining notes are on the crystal's structure and ground state.", "Its volume ends 6% smaller than in the measured structure from which it began. The calculation leaves out thermal and zero-point expansion."]}, "run_times": {"this_property": ["r²SCAN single point, 2 runs (72 atoms): 8 s (18 k-points) and 41 s (80 k-points) on 16 vCPUs (Intel Xeon).", "r²SCAN single point with band energies, 3 runs (72 atoms, 18 k-points): from 8 s (bands at 15 k-points) to 53 s (bands at 109 k-points) on 16 vCPUs, summing to 92 s.", "r²SCAN+SOC single point with band energies (72 atoms, 18 k-points, with a search for the band edges over many further k-points): 29 s on 16 vCPUs (Intel Xeon).", "Together these used 45 vCPU-minutes."]}}